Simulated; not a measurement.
{"formula": "Bi4In2S9", "space_group": "P-3c1", "property": "self-trapping of a carrier as a small polaron", "of": {"carrier": "hole"}, "method": {"name": "r²SCAN+rVV10 supercell at one k-point, searched from several distortions in PBEsol, with the carrier's self-interaction avoided by taking its energy from an orbital of the distorted, neutral cell and its forces from a run with a twentieth of it", "program": "VASP 6.6.1, with our DFT code for the permittivities", "known_error": "In 34 cases in oxides and halides, of which only three were free holes, it agreed with measurement on whether a carrier traps itself."}, "notes": ["A starting distortion around a single atom was calculated for S and Bi, and for no other element.", "Only a few of the crystal's bonds and sites were distorted, so a trap elsewhere isn't ruled out.", "The values leave out spin–orbit coupling.", "The remaining notes are on the crystal's structure and ground state.", "The ground state's band edges weren't searched for again with spin–orbit coupling, so its gap with that may be too wide. The ground state's two gaps alone don't show whether spin–orbit coupling has inverted the bands.", "Without spin–orbit coupling, the gap in r²SCAN+rVV10 of a compound of Pb, Bi or Po can be far wider than the real one, as it is in PbTe and Bi₂Te₃.", "With spin–orbit coupling a gap in r²SCAN+rVV10 is usually too narrow, unless the bands are inverted, so it needn't be nearer the real one than the gap without."], "values": {"trapping_energy_eV": 0.0}, "structure": {"cell": {"a": 6.896, "c": 18.559}, "sites": [["Bi", "4d", "1/3", "2/3", 0.02], ["Bi", "4d", "1/3", "2/3", 0.3137], ["In", "4c", 0, 0, 0.1509], ["S", "6f", 0.2833, 0, 0.25], ["S", "12g", 0.0316, 0.348, 0.9142]], "relaxed_in": "r²SCAN+rVV10", "starting_structure": "a calculated one from the Alexandria database"}, "ground_state": {"method": "r²SCAN+rVV10", "program": "our DFT code", "energy_above_hull_meV_per_atom": 69, "magnetic_order": "none"}, "notes_on_the_results": {"notes": ["The supercell has 90 atoms, and its images lie 11.9 Å apart. In that cell, at one mean-value k-point, away from Γ, VASP relaxed five starting distortions with PBEsol, in which none bound the hole, and then the likeliest of them with r²SCAN+rVV10. In r²SCAN+rVV10, at that k-point, the undistorted cell's highest filled orbital is 78% on S and 20% on Bi, counting only what lies within spheres about the atoms.", "No self-trapped hole was found. From the likeliest starting structure it spread too far to count as localised in both functionals, even when the forces that it exerts on the atoms were artificially increased. So the trapping energy is given as 0. A large polaron, wider than the cell, isn't ruled out."]}, "run_times": {"this_property": ["Our DFT code, r²SCAN single point (30 atoms, 36 k-points): 43 s on 4 vCPUs (Intel Xeon Platinum 8259CL).", "Our DFT code, r²SCAN single point (30 atoms, 72 k-points): 13 s on 16 vCPUs (AMD EPYC).", "Our DFT code, r²SCAN single point with band energies, 2 runs (30 atoms, 36 k-points): 11 s (bands at 4 k-points) and 26 s (bands at 48 k-points) on 16 vCPUs (AMD EPYC).", "Our DFT code, r²SCAN DFPT Γ-point phonons, permittivity and Born charges with their ground state (30 atoms, 36 k-points, further k-points of its own for the field's response): 11 s on one H100 GPU.", "pydefect, finite-size charge corrections, 5 runs: 3 to 4 s each on 4 vCPUs (Intel Xeon), summing to 16 s."]}}